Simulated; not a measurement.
{"property": "XPS core-level shifts at a defect", "host": "wurtzite GaN", "formula": "GaN", "space_group": "P6_3mc", "defect": "In on a site of Ga next to an interstitial H", "symbol": "In_Ga–H_i(-1)", "charge": -1, "series": ["Core-level shifts of In in wurtzite GaN", "Core-level shifts of the host's atoms around a guest on a site of Ga next to an interstitial H in wurtzite GaN"], "method": "Every value is calculated by DFT, and not measured, in the plane-wave PAW program VASP 6.6.1. The cell has 156 sites, on a lattice from r²SCAN in our DFT code, with one mean-value k-point, a cutoff of 410 eV, a finer grid for the density than usual and the PAW files Ga_d_GW, H, In_d and N. The start is the lowest state of this charge in an earlier search of many sites, shapes and spins, in r²SCAN and HSE06. Its relaxation is in the meta-GGA r²SCAN, as a closed shell. That state's bonds, charges and core levels are used to choose at most three atoms, within 5.5 Å of the defect. On that structure, r²SCAN, the screened hybrid HSE06 and the GGA PBEsol give each one's binding energy as the difference of two total energies (ΔSCF), without and with a whole core hole. Its electron leaves the cell, the valence electrons relax, and the atoms and the other core electrons are held. The hole has no spin, and there is no spin–orbit coupling. Such an energy holds a constant of the PAW file, so only its shift is given, from a reference in the same supercell. Our own code aligns each cell with the perfect one by its far atoms' core levels, and takes out the potential of a charged defect's images, as Kumagai and Oba's point charges (Phys. Rev. B 89, 195205) in the crystal's calculated static permittivity. Bader charges are from critic2, with the smooth valence density summed in the whole density's basins, so they can differ from all-electron ones. The warm-ups start from neutral atoms' density, which in a charged cell draws a harmless warning from VASP's mixer (BRMIX).", "definitions": "A positive shift is to a higher binding energy. It's that between two peaks of one sample, with one Fermi level, in the limit of few defects. A defect that moves the Fermi level also moves all the peaks together, which isn't counted. A charged defect's own potential is counted, with no screening by free carriers or by a nearby defect of the other sign. The initial-state part is from the Kohn–Sham core level in the ground state, and the screening part is the rest, which is negative where the electrons screen the hole better than at the reference. The final state is the one that an SCF with a closed shell reached, and there are no satellites, widths or intensities. Few atoms lie beside a dilute defect, so a shift doesn't show that its peak could be seen. A small v is a vacancy.", "lab_check": "This method missed its lab check, whose mark was a mean miss of 25%. On 36 shifts of a host's atom with one or two known bonds changed, r²SCAN's mean miss was 0.63 eV, or 56% of the measured shifts' mean size (59% in HSE06 and 52% in PBEsol). Of the 34 that were measured at 0.3 eV or more, it gave 33 the right sign and 1 almost no shift, but it gave the smaller shift of Si–H in silicon the wrong sign. All are lines of O, C, Si, Ge or As, so no metal's line was checked, and none was measured at a lone defect in a bulk crystal. They are of the same bond at a surface, at an interface or in a film, where its strain, screening and charge differ. Our shift was too large in 13 of the 14 where our defect was charged (mostly O–H), and too small in 15 of the 22 where it was neutral. On 6 shifts between two forms of a guest, mostly in heavily doped or implanted samples, r²SCAN's mean miss was 2.55 eV (89%), with every sign right. Most of that miss is from two shifts in SiO₂ between forms of opposite charge, which it made about 2.5 times too large.", "known_error": "In our tests in r²SCAN, a cell about twice as large moved 35 shifts at 16 charged defects by a mean 0.02 eV (1.5% of their mean size) and at most 0.08, and 12 shifts at 6 neutral ones by a mean 0.04 eV (6%) and at most 0.15, at a deep defect in silicon. A cutoff of 600 eV with harder PAW files for the light elements moved 20 shifts by a mean 0.01 eV (0.7%). Like atoms' core levels in the perfect cells differ by up to 0.04 eV, and mostly by under 0.01, so a shift of under 0.1 eV means little. Searching 61 defects again, with three times the random moves, found a lower state at 7 of their 183 stable charges (4%).", "notes": ["H has no core level."], "lines": [{"line": "In 3d", "atom": "In1", "which": "the defect's own In", "neighbours_in_r²SCAN": "1 H at 1.93 Å and 4 N at 2.14 to 2.15 Å", "Bader_charge_in_r²SCAN_e": 1.57, "against": "the line of In_Ga(0) in the same crystal", "shift_eV": {"r²SCAN": -0.79, "HSE06": -0.8, "PBEsol": -0.77}, "agreement_between_methods": "The three methods agree on the sign. They span 0.03 eV, or 4% of their mean size.", "parts_in_r²SCAN_eV": {"initial_state": -0.75, "screening": -0.04}, "alignment_and_images_included_in_r²SCAN_eV": -0.32, "reference_sites_in_r²SCAN": [{"neighbours": "4 N at 2.10 to 2.11 Å", "Bader_charge_e": 1.55}]}, {"line": "N 1s", "atom": "N5", "which": "the N whose bonds the defect changes most, or one of several such, which is on or near a site of its own, 2.1 Å from the nearest part of the defect", "neighbours_in_r²SCAN": "3 Ga at 1.89 to 1.95 Å and 1 In at 2.14 Å", "Bader_charge_in_r²SCAN_e": -1.61, "against": "the line of N in the perfect crystal", "shift_eV": {"r²SCAN": -1.01, "HSE06": -1.02, "PBEsol": -0.97}, "agreement_between_methods": "The three methods agree on the sign. They span 0.05 eV, or 5% of their mean size.", "parts_in_r²SCAN_eV": {"initial_state": -0.96, "screening": -0.05}, "alignment_and_images_included_in_r²SCAN_eV": -0.24, "reference_sites_in_r²SCAN": [{"neighbours": "4 Ga at 1.95 Å", "Bader_charge_e": -1.61}]}, {"line": "Ga 2p", "atom": "Ga3", "which": "of the Ga at and around the defect, the one with the largest initial-state shift, which is on or near a site of its own, 1.8 Å from the nearest part of the defect", "neighbours_in_r²SCAN": "1 H at 1.84 Å and 4 N at 1.95 to 2.01 Å", "Bader_charge_in_r²SCAN_e": 1.63, "against": "the line of Ga in the perfect crystal", "shift_eV": {"r²SCAN": -0.74, "HSE06": -0.75, "PBEsol": -0.73}, "agreement_between_methods": "The three methods agree on the sign. They span 0.02 eV, or 3% of their mean size.", "parts_in_r²SCAN_eV": {"initial_state": -0.7, "screening": -0.04}, "alignment_and_images_included_in_r²SCAN_eV": -0.24, "reference_sites_in_r²SCAN": [{"neighbours": "4 N at 1.95 Å", "Bader_charge_e": 1.61}]}], "structure_in_r²SCAN": {"shape": "One In lies on a 4-fold site of Ga, with 1 H at 1.93 Å and 4 N at 2.14 to 2.15 Å. One H lies between the sites, with 2 Ga at 1.84 Å and 1 In at 1.93 Å. Those two atoms are 1.93 Å apart.", "largest_force_eV_per_Å": 0.03, "triplet_above_the_closed_shell_at_this_structure_and_k_point_eV": 2.36, "nearest_and_most_shifted_atoms": {"columns": "atom, x, y and z (Å from the defect's middle), Bader charge (e), and initial-state shift (eV; Ga 2p, In 3d and N 1s) from its own site in the perfect crystal, or for one of the defect's own atoms from its reference", "rows": ["In1 -0.785 -0.452 -0.330 +1.57 -0.75", "H2 0.785 0.453 0.330 -0.56 –", "Ga3 0.765 2.178 -0.306 +1.63 -0.70", "Ga4 2.271 -0.432 -0.308 +1.63 -0.69", "N5 -0.906 1.543 -1.095 -1.61 -0.96", "N6 0.882 -1.557 -1.095 -1.61 -0.96", "N7 -2.541 -1.464 -1.021 -1.60 -0.49", "N8 -0.889 -0.510 1.818 -1.60 -0.70", "N9 2.385 -0.514 1.676 -1.60 -0.52", "N10 0.749 2.324 1.677 -1.60 -0.53", "N11 2.423 1.396 -1.049 -1.61 -0.76", "Ga12 2.328 1.344 2.257 +1.61 -0.32", "Ga13 0.760 -1.402 2.286 +1.61 -0.36", "Ga14 -0.834 1.364 2.288 +1.61 -0.36", "Ga15 -0.853 1.388 -2.987 +1.62 -0.45", "Ga16 0.775 -1.434 -2.988 +1.61 -0.45"]}, "references": {"In_Ga(0)": "One In lies on a 4-fold site of Ga, with 4 N at 2.10 to 2.11 Å."}, "primitive_cell_Å": ["3.1839 0.0000 0.0000", "-1.5920 2.7574 0.0000", "0.0000 0.0000 5.1846"], "supercell_matrix": [[3, -1, 1], [-2, -3, 2], [1, -2, -2]], "nearest_image_Å": 12.6}, "run_times": ["r²SCAN relaxation in VASP, with core levels and a triplet's single point, 2 runs (156 to 157 atoms): 978 to 1,518 s each on 16 vCPUs (AMD EPYC, Intel Xeon).", "r²SCAN relaxation of the perfect cell in VASP, with core levels (156 atoms): 701 s on 16 vCPUs (AMD EPYC).", "r²SCAN single point in VASP, and its Bader charges in critic2, 3 runs (156 to 157 atoms): 422 to 637 s each on 16 vCPUs (AMD EPYC).", "r²SCAN single points without a core hole and with each, in VASP, from a semilocal warm-up, 4 runs (156 to 157 atoms): 970 to 2,237 s each on 16 vCPUs (AMD EPYC, Intel Xeon).", "HSE06 single point without a core hole, in VASP, from a semilocal warm-up, 3 runs (156 to 157 atoms): 1,605 to 3,034 s each on 16 vCPUs (AMD EPYC, Intel Xeon).", "HSE06 single point with a core hole, in VASP, from a semilocal warm-up, 6 runs (156 to 157 atoms): 1,786 to 3,708 s each on 16 vCPUs (AMD EPYC, Intel Xeon).", "PBEsol single points without a core hole and with each, in VASP, from a semilocal warm-up, 4 runs (156 to 157 atoms): 486 to 2,577 s each on 16 vCPUs (AMD EPYC).", "PBEsol single point without a core hole, in VASP, from a semilocal warm-up (156 atoms): 181 s on 16 vCPUs (Intel Xeon)."]}